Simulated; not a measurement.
{"formula": "Fe6IrGe", "space_group": "R-3m", "property": "Bader charges", "method": {"name": "r²SCAN, with Bader's analysis of the density", "program": "our DFT code", "known_error": "In our tests on over 100 crystals, our DFT code's and VASP's mean charges of an element differed by 0.01 e in the median, and by about 0.3 e at most, in perchlorates, where our DFT code's match a calculation with all the electrons."}, "notes": ["Sites are numbered by element in the order of the structure's list, and are given only where an element's atoms differ by 0.05 e or more.", "A Bader charge is not an oxidation state: in a salt it's usually smaller, and in an alloy it also counts how the atoms share the space.", "Our own script averages the atoms' charges, and gives any maximum of the density on a bond between two like atoms of a non-metal or metalloid to those atoms.", "Electrons between the atoms, as in an electride, count as an atom's unless the density has a maximum there.", "The values leave out spin–orbit coupling.", "The remaining notes are on the crystal's structure and ground state.", "r²SCAN puts the magnetic metals Cr, Fe and Co too low in energy beside many of their compounds, so one that has been made can seem unstable, most of all where that element is among its competing phases.", "The magnetic orders were compared without spin–orbit coupling, which is strong on Ir, and can change which is lowest.", "r²SCAN can give a metal moments that are too large, or that the real one lacks, and can choose the wrong order."], "structure": {"cell": {"a": 4.126, "c": 20.359}, "sites": [["Fe", "6c", 0, 0, 0.1247], ["Fe", "6c", 0, 0, 0.2476], ["Fe", "6c", 0, 0, 0.3749], ["Ir", "3a", 0, 0, 0], ["Ge", "3b", 0, 0, 0.5]], "relaxed_in": "r²SCAN", "starting_structure": "a calculated one from the Alexandria database"}, "values": {"mean_charges_e": {"Fe": 0.27, "Ir": -1.22, "Ge": -0.41}, "charges_of_unlike_sites_e": {"Fe1": 0.2, "Fe2": 0.2, "Fe3": 0.42}, "mean_basin_volumes_Å3": {"Fe": 11.0, "Ir": 18.7, "Ge": 15.1}}, "ground_state": {"method": "r²SCAN", "program": "our DFT code", "energy_above_hull_meV_per_atom": 38, "magnetic_order": "ferromagnetic"}, "run_times": {"this_property": ["Our DFT code, r²SCAN single point with Bader charges (8 atoms, 864 k-points, spin-polarised): 2.0 min on 4 vCPUs (Intel Xeon)."]}}